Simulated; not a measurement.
{"title": "Selective deposition: the packing of a layer of SiH₃(nBu) [butylsilane] on amorphous Al₂O₃ with 7.2 OH per nm²", "series": [{"series": "Selective deposition: a layer of SiH₃(nBu) [butylsilane] on each surface", "what_changes": "the surface"}, {"series": "Selective deposition: a layer of each inhibitor on amorphous Al₂O₃ with 7.2 OH per nm²", "what_changes": "the inhibitor"}], "layer": "a layer of SiC₄H₁₁ from SiH₃(nBu), held by Si–O bonds, in place of some of the face's H", "equation": "SiH₃(nBu) + H* → SiC₄H₁₁* + H₂", "notation": "A star marks what is bound to the surface.", "method": {"slab": "The slab was cut from a glass that the learned potential PET-MAD-S 1.6 quenched from the melt, and that r²SCAN+rVV10 relaxed to zero stress. Its lower part is held, and carries three split water molecules. That potential placed the water, and annealed the slab, and r²SCAN+rVV10 then chose among several forms. For this record DFT relaxed all but the 52 held atoms of the slab's 111 (Al₃₆H₁₄O₆₁), in a periodic cell of 10.36 by 10.70 Å at 90° (1.11 nm²) that is 32.5 Å high.", "dft": "Plane-wave PAW DFT, with a cutoff of 540 eV (around which the plane waves fade out), the Γ point alone, Gaussian smearing of 0.01 eV and a dipole correction. Each gas is one molecule in a box, at the same cutoff. Structures were converged on r²SCAN+rVV10's own forces, nearly always to 0.04 eV/Å, and to 0.1 unless a doubt says otherwise, by our optimiser, in which a learned potential only chooses the next point. Each energy is then a single point with a search for lower electronic states, magnetic ones included. The values in HSE06-D3(BJ), optB88-vdW, rev-vdW-DF2 and ωB97M-V are such single points on r²SCAN+rVV10's structures, and not those methods' own minima or saddles.", "form": "Its form is the product of a first reaction on the clean face: exchange of its H with the face's O–H.", "search": "Molecules were added one at a time, from 333 starts in all, which the potential PET-MAD (PET-MAD-S 1.6, learned from r²SCAN without spin), with D3(BJ) added, relaxed and ranked. In that search each took the lowest site that was left, and the earlier ones kept theirs, though DFT may have preferred other sites at each coverage. The best were also annealed from 450 K with a second learned potential. At each listed coverage DFT took a few steps from the best few of each search, and relaxed the lowest. A lower packing may exist.", "warnings": "The optimiser's points go through the program's interface for dynamics, which can warn of a trajectory's energy whenever the search jumps to an unrelated structure. A real change of electronic state at a given structure shows against its single point, and is then listed as a doubt."}, "known_errors": ["This method's transition states missed our check against measurements: r²SCAN+rVV10 put 18 of 19, mostly of small molecules on silicon and metals, lower against the gas than experiments do, and was off by 0.38 eV on average (76% of their mean size, or 3.7 decades in a rate at 250 °C), and rev-vdW-DF2 by 0.30 eV (59%). A second check judged r²SCAN+rVV10's mean errors by pass marks that we fixed beforehand. Its measurements are mostly of small molecules, and its desorptions mostly of weakly bound ones, near 200 K. The 55 free-energy barriers to desorption from metals were 22% off, mostly too high, which passes, but is no better than guessing one value for all (rev-vdW-DF2 was 30% off, mostly too low, and misses). Without Au and Ag r²SCAN+rVV10's error is 32%, which would miss. The 31 on bare oxides and graphite were 18% off, which passes (rev-vdW-DF2 was 29% off, and misses). The 20 prefactors of desorption were 1.5 decades off, mostly too high, which only just passes, but is no better than guessing one value for all. The 16 free-energy barriers to a first reaction on metals were 26% off, mostly too low, which misses (rev-vdW-DF2 was 26% off, mostly too low, and misses). The 14 free-energy barriers to a layer's decomposition on metals were 51% off, mostly too high, which misses, and is no better than guessing one value for all (rev-vdW-DF2 was 50% off, and misses). The worst was four times too high, in a perfect layer that left its fragments no free site, and 3 more layers gave no value. The 10 chances that a precursor reacts at a collision were 4.2 decades off, too high in 8, which misses, and is no better than guessing one value for all (rev-vdW-DF2 was 4.0 decades off, too high in 8, and misses). About half of those references are our estimates from the dose that saturates a face, whereas the calculation is for its best site. The 12 chances that H₂ or CH₄ reacts at a collision with a metal were 1.6 decades off, too high in 12, which passes (rev-vdW-DF2 was 1.0 decades off, too high in 10, and passes). The 43 full layers' densities were 27% off, which misses. On metals the outcome was right for 42 of 43 molecules that react on heating, and 18 of 27 that leave whole, which misses. Another 5 of its slowest cases hadn't ended. No rate was checked for a precursor of Mo, Ru or Hf, on a native oxide, or for any precursor on a layer.", "Of 30 random early layers that were searched again, twice as hard and from another seed, 28 (nine on conductors) were compared in r²SCAN+rVV10, as the other two had since been given another form. The full layer's count changed in 10 (36%), by one molecule in seven and by two in three, so its density is rough. At the same coverage the mean energy of adding moved by 0.05 eV on average (4% of its mean size), either way. The first molecule's moved by over 0.1 eV in five, and by 0.69 eV (32%) at most.", "This is one patch of 1.1 nm² of one glass, whose sites differ from each other and from other patches'.", "Every molecule takes one form, that of the first on the clean face, and counts only if it lies about as close to the face as that. Later reactions, such as further bonds to the face or cross-links, are left out, as are the barriers to adding each molecule. The cell holds a whole number of molecules, so the density comes in steps of 0.90 per nm². A real layer has disorder and gaps that so small a cell can't show.", "Energies are electronic ones, extrapolated to no smearing, with no zero-point, thermal or entropy terms and no spin–orbit coupling. They hold for this slab and coverage, and the slab's size wasn't varied for this case.", "These are calculated steps on ideal slabs, and no forecast of whether or where a film grows, even where the methods agree. A rule that we built on such steps called 22 of 50 published cases of selective deposition rightly (44%), where always saying “no selectivity” gets 25.", "The Al₂O₃ slab isn't in its lowest form. The values here count from the slab as it was prepared, unless they say otherwise."], "doubts": ["Some of these results are doubtful; see the notes after them."], "coverages": {"about": "An energy of adding is the equation's, for each molecule that was added since the row before, and is negative where that is favourable. Heights are those of each molecule's top atom above the clean face's four highest heavy atoms. The hidden share and the widest opening (a circle's diameter) are of the molecules' van der Waals spheres, seen from straight above. The spacing is the mean distance to the nearest molecule's foot. Charges are Bader's, for each molecule's largest fragment. All but the energies are r²SCAN+rVV10's.", "in_order": [{"molecules": 0, "per_nm2": 0.0, "protons_on_the_face": {"O–H": 8}, "dipole_e_Å": -0.24, "levels_from_the_vacuum_eV": {"highest_filled": -6.72, "lowest_empty": -2.13}}, {"molecules": 1, "per_nm2": 0.9, "energy_of_adding_eV": {"r²SCAN+rVV10": -1.57, "rev-vdW-DF2": -1.42, "optB88-vdW": -1.66, "HSE06-D3(BJ)": -1.56, "ωB97M-V": -1.6}, "bonds_to_the_face": {"Si–O": {"for_each_molecule": 1.0, "mean_Å": 1.61}}, "heights_Å": [3.0], "spacing_Å": 10.4, "hidden_share": 0.33, "widest_opening_Å": 7.0, "charge_e": 0.83, "protons_on_the_face": {"O–H": 7}, "dipole_e_Å": -0.18, "levels_from_the_vacuum_eV": {"highest_filled": -6.58, "lowest_empty": -2.02}}, {"molecules": 2, "per_nm2": 1.8, "bonds_to_the_face": {"Si–O": {"for_each_molecule": 1.0, "mean_Å": 1.62}}, "heights_Å": [2.6, 3.1], "spacing_Å": 4.6, "hidden_share": 0.66, "widest_opening_Å": 3.7, "charge_e": 0.82, "protons_on_the_face": {"O–H": 6}, "dipole_e_Å": -0.24, "levels_from_the_vacuum_eV": {"highest_filled": -6.57, "lowest_empty": -2.1}}, {"molecules": 3, "per_nm2": 2.7, "is": "the full layer", "bonds_to_the_face": {"Si–O": {"for_each_molecule": 1.0, "mean_Å": 1.62}}, "heights_Å": [2.5, 3.7, 6.9], "spacing_Å": 4.4, "hidden_share": 0.85, "widest_opening_Å": 1.9, "charge_e": 0.83, "protons_on_the_face": {"O–H": 5}, "dipole_e_Å": -0.35, "levels_from_the_vacuum_eV": {"highest_filled": -6.64, "lowest_empty": -2.29}}, {"molecules": 4, "per_nm2": 3.6, "is": "one more than the full layer", "bonds_to_the_face": {"Si–O": {"for_each_molecule": 1.0, "mean_Å": 1.64}}, "heights_Å": [4.4, 5.2, 5.5, 6.6], "spacing_Å": 4.5, "hidden_share": 0.95, "widest_opening_Å": 1.2, "charge_e": 0.84, "protons_on_the_face": {"O–H": 4}, "dipole_e_Å": -0.29, "levels_from_the_vacuum_eV": {"highest_filled": -6.55, "lowest_empty": -2.18}}]}, "full_layer": {"criterion": "By our own criterion the layer is full once further molecules would each gain over 0.5 eV less than the first, on average. That is the least limit that we use.", "molecules": 3, "per_nm2": 2.7, "count_by_each_method_among_the_listed_coverages": {"r²SCAN+rVV10": 3, "rev-vdW-DF2": 4, "optB88-vdW": 4, "HSE06-D3(BJ)": 4, "ωB97M-V": 4}}, "values": [{"quantity": "the energy of adding the first molecule", "eV": {"r²SCAN+rVV10": -1.57, "rev-vdW-DF2": -1.42, "optB88-vdW": -1.66, "HSE06-D3(BJ)": -1.56, "ωB97M-V": -1.6}, "agreement": "The slab's 5 methods with dispersion agree on the sign, and span 0.24 eV, or 15% of r²SCAN+rVV10's value."}, {"quantity": "the mean energy of adding a molecule, up to the full layer", "eV": {"r²SCAN+rVV10": -1.44, "rev-vdW-DF2": -1.34, "optB88-vdW": -1.59, "HSE06-D3(BJ)": -1.45, "ωB97M-V": -1.48}, "agreement": "The slab's 5 methods with dispersion agree on the sign, and span 0.25 eV, or 17% of r²SCAN+rVV10's value."}], "structure": {"about": "The full layer as r²SCAN+rVV10 relaxed it, in Å, without the hydrogens on carbon. The vacuum lies along +z.", "cell_in_the_plane": [[10.36, 0.0], [-0.07, 10.7]], "molecules": ["Si 11.74 1.98 17.58; H 11.68 1.01 18.71; H 12.36 1.21 16.43; C 10.29 5.93 19.59; C 11.18 4.70 19.47; C 12.01 4.73 18.19; C 12.83 3.45 17.99", "Si 3.82 8.83 18.02; H 4.27 10.27 17.97; H 2.97 8.68 19.24; C 6.32 4.01 18.38; C 6.49 5.52 18.37; C 5.17 6.28 18.22; C 5.37 7.80 18.19", "Si 9.03 9.36 18.34; H 8.46 8.11 18.91; H 10.52 9.18 18.27; C 9.56 9.77 23.04; C 8.96 9.66 21.64; C 9.28 10.87 20.77; C 8.61 10.84 19.39"], "atoms_of_the_face_that_they_are_bonded_to": "O 8.44 9.49 16.82; O 10.24 2.44 17.17; O 2.96 8.49 16.70"}, "notes_on_the_results": {"doubts": ["Its first molecule's energy is -1.57 eV in r²SCAN+rVV10, where the separate calculation of its reactions on the clean face gave -1.04, at another site or in another pose or cell."]}, "run_times": ["search for a layer's packing with the learned potential PET-MAD and D3(BJ), 6 runs (127 to 207 atoms): 443 to 867 s each on 32 vCPUs (Intel Xeon).", "r²SCAN+rVV10 relaxation, with the learned potential PET-MAD choosing the steps, 3 runs (111 to 141 atoms): 16 to 148 s each on 16 vCPUs (AMD EPYC, Intel Xeon).", "r²SCAN+rVV10 single point, with a search for lower electronic states, 8 runs (111 to 186 atoms): 46 to 176 s each on 16 vCPUs (AMD EPYC, Intel Xeon).", "anneals by molecular dynamics, and relaxations with a learned potential, and not DFT, 5 runs (126 to 186 atoms): 144 to 213 s each on one shared H100.", "r²SCAN+rVV10 start of a relaxation, with the learned potential PET-MAD choosing the steps, 25 runs (126 to 186 atoms): 28 to 164 s each on 16 vCPUs (AMD EPYC, Intel Xeon).", "r²SCAN+rVV10 relaxation of a molecule in the DFT code, with the learned potential PET-MAD choosing the steps, 2 runs (2 to 17 atoms): 45 to 79 s each on 8 vCPUs (Intel Xeon).", "r²SCAN+rVV10 single point of a molecule in the DFT code, with a search for lower electronic states, 2 runs (2 to 17 atoms): 48 to 92 s each on 8 vCPUs (Intel Xeon).", "search for a layer's weakest molecule with the learned potential PET-MAD and D3(BJ) (159 atoms): 101 s on 16 vCPUs (Intel Xeon).", "rev-vdW-DF2 single point, with a search for lower electronic states, 6 runs (111 to 171 atoms): 28 to 157 s each on 16 vCPUs (AMD EPYC, Intel Xeon).", "optB88-vdW single point, with a search for lower electronic states, 6 runs (111 to 171 atoms): 30 to 103 s each on 16 vCPUs (AMD EPYC, Intel Xeon).", "HSE06-D3(BJ) single point, with a search for lower electronic states (111 atoms): 18 s on one H200.", "ωB97M-V single point, with a search for lower electronic states (111 atoms): 29 s on one H200.", "HSE06-D3(BJ) single point, with a search for lower electronic states, 5 runs (126 to 171 atoms): 148 to 476 s each on 16 vCPUs (AMD EPYC, Intel Xeon).", "ωB97M-V single point, with a search for lower electronic states, 5 runs (126 to 171 atoms): 467 to 1,574 s each on 16 vCPUs (AMD EPYC, Intel Xeon).", "rev-vdW-DF2 single point of a molecule in the DFT code, with a search for lower electronic states, 2 runs (2 to 17 atoms): 12 to 32 s each on 8 vCPUs (AMD EPYC).", "optB88-vdW single point of a molecule in the DFT code, with a search for lower electronic states, 2 runs (2 to 17 atoms): 12 to 33 s each on 8 vCPUs (AMD EPYC).", "HSE06-D3(BJ) single point of a molecule in the DFT code, with a search for lower electronic states, 2 runs (2 to 17 atoms): 16 to 45 s each on 8 vCPUs (AMD EPYC).", "ωB97M-V single point of a molecule in the DFT code, with a search for lower electronic states, 2 runs (2 to 17 atoms): 40 to 89 s each on 8 vCPUs (AMD EPYC)."]}